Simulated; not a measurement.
{"formula": "PtS2", "space_group": "R-3m", "property": "refractive index and optical absorption", "method": {"name": "r²SCAN+rVV10 by independent particles, moved to HSE06's gap, without excitons, local fields, phonons or spin–orbit coupling", "program": "dft", "known_error": "In our tests on 54 crystals with direct gaps over 1.2 eV, it missed the refractive index measured below the gap by 3% on average, while Abbe numbers were about a quarter too high, and absorption near the edge was often only half the measured."}, "notes": ["Local fields would lower the index and the absorption most for light polarised perpendicular to its layers. In our tests on four layered semiconductors, that index less the one within the layers was 0.2 to 0.6 too high, so a large birefringence may be half the real one, and a small one many times too small or of the wrong sign. If p, d or f levels of Pt form a band edge, spin–orbit coupling mixes them, which can brighten a weak or forbidden transition, though not one that parity forbids, and can shrink the spread between polarisations.", "The onsets share the error of HSE06's gap. In our tests on nine compounds of Pd, Pt or Ir without moments, none an oxide, fluoride or chloride, HSE06 missed the measured gap by 0.3 eV on average, either way.", "Coordinates of k are in the reciprocal axes of the conventional cell.", "The remaining notes are on the crystal's structure and ground state.", "The gap in r²SCAN+rVV10 is typically 20 to 30% too narrow, by our tests."], "structure": {"cell": {"a": 3.523, "c": 18.561}, "sites": [["Pt", "3a", 0, 0, 0], ["S", "6c", 0, 0, 0.4005]], "relaxed_in": "r²SCAN+rVV10", "starting_structure": "a calculated one from the Alexandria database"}, "values": {"refractive_index_at_long_wavelengths": 3.1, "electronic_permittivity": 9.6, "refractive_index_at_589_nm": 3.7, "refractive_index_at_589_nm_by_polarisation": {"across c": 3.98, "along c": 3.07}, "birefringence_at_long_wavelengths": 0.673, "birefringence_at_589_nm": 0.904, "abbe_number": null, "onset_of_direct_absorption_at_1_per_μm_eV": 2.31, "onset_above_band_gap_eV": 0.24, "onset_of_direct_absorption_at_10_per_μm_eV": 2.57, "direct_absorption_at_589_nm_per_μm": 0, "efficiency_of_an_ideal_solar_cell_0.5_μm_thick_by_direct_absorption_percent": 14.2}, "ground_state": {"method": "r²SCAN+rVV10", "program": "dft", "energy_above_hull_meV_per_atom": 38, "magnetic_order": "none"}, "notes_on_the_results": {"notes": ["Every transition is moved up by 0.70 eV, which makes the least direct gap 2.30 eV, as in HSE06. The band gap in HSE06 is 2.07 eV, and without phonons nothing is absorbed between the two.", "The transition across r²SCAN+rVV10's least direct gap, at a point near k = (0, 0.24, 0.83), is weak: its Kane energy 2|p|²/m is 0.52 eV, as a mean over polarisations (0.11 across c and 1.3 along c). The first transition at that point whose mean Kane energy is 1 eV or more lies 0.79 eV higher.", "Some polarisation reaches 1 per μm at 2.30 eV, and at 2.38 eV all of them do, a spread of 0.08 eV. By axis, it is first reached at 2.38 eV across c and 2.30 eV along c.", "Up to 9 eV, the mean ε₂, smoothed, has peaks of 17 at 3.3 eV, 15 at 4.0 eV and 7.9 at 7.6 eV.", "The mean index rises by 1.0707 from 656 to 486 nm, for an Abbe number of 2.5, which doesn't count, since the crystal absorbs at or near those wavelengths.", "Sunlight (AM1.5G) offers 13.2 mA/cm² above the band gap of 2.07 eV, of which a film 500 nm thick on a mirror, with no reflection at its front, absorbs 8.8 by direct transitions. With only the radiative loss of a perfect absorber with that gap, a film's efficiency would be 14.2%.", "The remaining notes are on the crystal's structure and ground state.", "The crystal lies 38 meV per atom above another structure of this formula, a measured one (COD 1541044) in space group P-3m1."]}, "run_times": {"this_property": ["HSE06 single point with band energies (3 atoms, 256 k-points, bands at 5 k-points): 11 s on 16 vCPUs (AMD EPYC).", "r²SCAN+rVV10 single point with independent-particle optics, 2 runs (3 atoms, 256 k-points): 6 s (1 k-point for the optics, 11 empty bands) and 27 s (19 empty bands) on 4 vCPUs (AMD EPYC).", "Together these used 5.1 vCPU-minutes."]}}